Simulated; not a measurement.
{"formula": "Ag2MgSiTe4", "space_group": "I-42m", "property": "point defect", "of": {"defect": "Ag on Mg's site"}, "method": {"name": "HSE06 supercell at one k-point, with the atoms held where r²SCAN+rVV10 left them after a search in PBEsol, and corrected for its size", "program": "VASP 6.6.1, with our DFT code for the band gap and the permittivities, and pydefect 0.10.1 for the correction"}, "notes": ["Charges from +1 to −3 were calculated, in a supercell of 48 atoms whose images lie 11.7 Å apart. There, at one mean-value k-point, away from Γ, VASP relaxed 15 defect structures with PBEsol, and then, with r²SCAN+rVV10, the best at each charge that the defect held. A relaxation stops, often at its first step in the second functional, once it is predicted to gain under 4 meV more in the first or 8 meV in the second, and that gain is counted. One that runs out of steps may have up to 50 meV left. The size correction (after Kumagai and Oba) uses a static permittivity of 9.8 to 9.9 by axis.", "Where Ag has a partly filled d or f shell, its levels are less sure, since its structures and spins come from semilocal functionals, and a hybrid too can misplace such a shell.", "Only the nearest neighbours are listed, so longer bonds may be left out.", "The remaining notes are on the crystal's structure and ground state.", "r²SCAN+rVV10 puts Cu's and Ag's filled d levels too high, so such a compound's gap is typically 0.6 to 1.1 eV too narrow, and can close.", "With spin–orbit coupling a gap in r²SCAN+rVV10 is usually too narrow, so it needn't be nearer the real one than the gap without."], "caution": "Some of these results are doubtful; see the notes after them.", "structure": {"cell": {"a": 6.27, "c": 12.535}, "sites": [["Ag", "4d", 0, 0.5, 0.25], ["Mg", "2a", 0, 0, 0], ["Si", "2b", 0, 0, 0.5], ["Te", "8i", 0.2297, 0.2297, 0.3799]], "relaxed_in": "r²SCAN+rVV10", "starting_structure": "a calculated one, made by putting other elements into a structure from the Materials Project or the Crystallography Open Database and relaxing it with the learned potential PET-OMat"}, "values": {"host_band_gap_eV": 1.42, "stable_charges": [0, -1], "transition_levels": [{"charges": "0/-1", "above_valence_band_eV": null, "below_conduction_band_eV": null}]}, "ground_state": {"method": "r²SCAN+rVV10", "program": "our DFT code", "energy_above_hull_meV_per_atom": 30, "magnetic_order": "none"}, "notes_on_the_results": {"notes": ["VASP then ran HSE06 on three of the defect's structures and on the perfect cell, with the atoms held. Those are the states that were stable in r²SCAN or might become so, with any other spin that lay lowest in PBEsol but that neither of the two could hold, and the hybrid hasn't tested any other charge. The valence-band top is the perfect cell's highest level, moved by r²SCAN's step from its k-point to the true top, and the gap of 1.4 eV is HSE06's by our DFT code. These values leave out spin–orbit coupling, which narrows the ground state's gap by 0.18 eV.", "A carrier is widely spread in the hybrid. In so small a cell its exchange with itself and the size correction then make its level too deep, so that isn't settled. In our tests such acceptors came out 0.15 to 0.35 eV deeper than measured.", "As the Fermi level rises through the gap, the defect's charge goes from 0 to −1. (0/−1) isn't settled, and came out 0.22 eV above the valence-band top and 1.20 eV below the conduction-band bottom. No positive state was found to be stable in the gap (though the crossing (+1/0) lies only 0.09 eV inside the valence band).", "Counting from the valence-band top, the study from r²SCAN+rVV10's energies, in the same gap, has (0/−1) at 0.14 eV.", "At a charge of −1, it has 4 Te at 2.81 Å, where Mg had 4 Te at 2.83 Å. At a charge of 0, with one unpaired electron and 48% of the atoms' spin on eight Te, it has 4 Te at 2.81 Å, where Mg had 4 Te at 2.83 Å.", "At a charge of 0 a carrier has a wide orbital, which in so small a cell gains up to 0.09 eV too much by exchange with itself, so it may be bound that much less."], "on_the_method": {"known_error": "This sort of defect wasn't checked systematically, but donors' levels deeper than 0.1 eV were 0.3 eV from measured ones on average, and anion vacancies' 0.5 eV."}}, "run_times": {"this_property": ["Our DFT code, r²SCAN single point, 2 runs (8 atoms): 10 s (36 k-points) and 12 s (147 k-points) on 4 vCPUs (AMD EPYC).", "Our DFT code, r²SCAN single point with band energies, 2 runs (8 atoms, 36 k-points): 12 s (bands at 17 k-points) and 16 s (bands at 39 k-points) on 4 vCPUs (AMD EPYC).", "Our DFT code, HSE06 single point with band energies (8 atoms, 75 k-points, bands at 3 k-points): 78 s on 16 vCPUs (AMD EPYC).", "Our DFT code, r²SCAN single point with band energies (8 atoms, 75 k-points, bands at 4 k-points): 12 s on 4 vCPUs (Intel Xeon Platinum 8488C).", "Our DFT code, r²SCAN DFPT Γ-point phonons, permittivity and Born charges with their ground state (8 atoms, 5×5×5 k-mesh, 7×7×7 k-mesh for the density and further k-points of its own for the field's response): 4.6 min on 4 vCPUs (Intel Xeon 6975P-C).", "pydefect, finite-size charge corrections, 17 runs: 2 to 3 s each on 4 vCPUs, summing to 38 s.", "Its runs, timed or not, include those on the perfect crystal, and the semilocal search for the defect's structures."]}}